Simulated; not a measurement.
{"film": "amorphous In–Ga–Zn oxide (In:Ga:Zn = 4:2:3)", "defect": "one Cl in place of an O", "series": "Cl atoms in place of O in amorphous In–Ga–Zn oxide (In:Ga:Zn = 4:2:3), from site to site", "method": "Plane-wave PAW DFT in our DFT code, at the one k-point (¼, ¼, ¼) and at the film's own fixed lattice. r²SCAN found the structures, with the middle of a smooth cutoff at 330 eV in the searches and then at 540 eV. HSE06, DD-PBE0 and HISS are single points at those structures, at 510 eV. DD-PBE0 has 1/ε∞ = 0.267 of exact exchange, by the film's calculated ε∞, and HISS is a double range-separated hybrid. An even number of electrons was relaxed without spin, and then tested for a lower magnetic state in r²SCAN, but not in the hybrids. \"HSE06, relaxed\" is no single point, but has each structure converged again in HSE06. At each charge DFT relaxed starting structures about the site. Where a first round of those gave a form of the wanted sort, with an even number of electrons, a learned potential proposed more. The lowest form of that sort was taken, which needn't be the lowest in the cell. Where hops were searched, it then settled, step by step, into any lower minimum that it reaches with its charge kept, either over less than 0.2 eV or, if that minimum is no hop away, by a way no higher than its lowest hop. The film wasn't annealed about it. At +1 it's the ion Cl⁻ at the chosen O's site, or within 2.5 Å of it. At −1, r²SCAN searched for a form that traps two further electrons on metals, of which one lies within 4.2 Å of that site or of the ion. Where there is none, or the level (+1/−1) lies over the conduction edge, it's a shallow donor as far as this search shows, and any such trap is at most metastable. Its starts had the ion at or beside its site, so that form and level are for an ion that has had no time to diffuse away. Parting into a neutral vacancy and a distant ion is often lower, and is estimated apart, where both were calculated. That adds the vacancy's formation energy to that of the added ion that is its cell's lowest in r²SCAN, with no interaction or barrier. Charge 0 wasn't searched, since all three traps of one electron that we tested gave it to the band in a larger cell. A formation energy has the Fermi level at the same method's conduction edge, counts Cl from ½Cl₂ and O from ½O₂ at rest, and has Kumagai and Oba's correction for a charge's images. A level (q/q′) is the Fermi level at which those charges' lowest forms tie. Unless they say otherwise, levels are counted from the same method's conduction edge in the perfect cell, with its atoms at rest, so a positive one is in the band. The valence edge is that cell's highest filled level, and a level under it means that the holes would rather be in the band. Two charges' forms may lie at different places, and what is calculated from both then includes the energy of that move. The edges are from a 2×2×2 mesh through Γ. Electrons that spread over more than a quarter of the atoms are the band's, and give no value. Atoms' charges and spins, lengths and harmonic wavenumbers are r²SCAN's, the last with all but the defect's own atoms held. A free energy adds the ideal gases, those atoms' modes and an O₂'s spin states, less the chosen O's three modes for each O of the film that those atoms include or replace, and no other change in the film's vibrations or edges. To see whether the glass itself had relaxed, each of r²SCAN's forms was undone and relaxed, which can miss a gain. A form one hop away wasn't, and may include one. It's the end of a hop that was recorded, and others may end lower. In, Ga and Zn count as bonded to O, F or N within 2.65, 2.35 and 2.5 Å, and to Cl within 0.35 more. Two anions are bonded within 2.1 Å, or 2.3 with Cl. A metal's count of O leaves out an added O₂. Its bond to O is broken or made if it passes that length by 0.15 Å on both sides. Coordinates are in Å from the middle of the defect's anions, or from the O that has most of a lone hole, as are a form's distances to the chosen site and to other forms. The film's change leaves out any atom that is added or taken out, with its bonds.", "film's_making": "The film is modelled by 6 cubic, periodic and stoichiometric cells of 168 atoms, with no surface and no hydrogen of their own. A learned potential cooled each from a melt, at 10 K/ps from 1,900 to 700 K, at no pressure. 2 more of this film's cells were dropped for beginning to crystallise. r²SCAN relaxed the cells to zero pressure, though a cube keeps a shear stress of about 1 GPa, and aged them: it put a vacancy (neutral, and +2) or a proton at each O, or a hydride beside each metal atom, relaxed, undid that and relaxed again, and kept any form that was over 0.04 eV lower with no O–O or metal–metal bond. A wider search can still find lower ones. A sputtered or ALD film isn't made so, and its structure may differ.", "known_errors": "At 30 sites of ten such defects in three compositions, r²SCAN's search was repeated with up to twice the starts and other random shakes. Of their 55 forms, 51 kept their energy within 0.05 eV. The other four differed by 0.3 to 0.5 eV (20 to 35% of r²SCAN's mean gap), two each way, so a search can miss a lower form. The two that fell were among the five traps beside F or Cl, so the level (+1/−1) may well be too high, there by 0.15 eV. In cells four times as large, relaxed again in r²SCAN at the lower cutoff and with no new search, 55 formation energies moved by 0.13 eV, and 39 levels by 0.12 (root mean squares; both about 9% of that gap). Those of charged added O, of two holes and of two trapped electrons moved by up to 0.5. At the same structures, 16 r²SCAN levels differed in VASP by 0.04 eV, and 47 formation energies by 0.08 (root mean squares; 3 and 6% of that gap). At 15 sites this defect's formation energy at +1 was higher there, by 0.13 eV (9%) on average, for a reason that we haven't traced. From each method's conduction edge, 27 two-electron levels of added O, and of N, F or Cl in an O's place, lay on average 0.60 eV higher in r²SCAN than in the RPA with G₀W₀'s edge, and 0.42 higher in HSE06 (20 and 14% of G₀W₀'s gap). DD-PBE0's and HISS's differed from the RPA's by 2 and 4% of it (root mean squares).", "lab_check": "No energy or level of this defect in an amorphous film was compared with a measurement, so those and their trends with composition are unchecked. In crystals, the enthalpies of making ZnCl₂, GaCl₃ and InCl₃ from their metals' oxides and Cl₂, with O₂ given off, were compared with measured ones, at 298 K and with r²SCAN's harmonic modes. HSE06's were 0.06 eV off for each Cl (a root mean square; 25% of these small enthalpies), within our bar of 0.2 eV, r²SCAN's 28%, DD-PBE0's 24% and HISS's 9%. HSE06's changes between metals were off by 12% of the measured changes, within our bar of 50%. None has dispersion, which would lower these open crystals, so errors may cancel there. HSE06's gap of amorphous InGaZnO₄ is 21% under measured ones, and DD-PBE0's and HISS's are 8 to 9% over.", "cell": {"atoms": "In32 Ga16 Zn24 O96", "side_Å": 13.0, "film's_density_g/cm³": 6.04}, "site": "cell 3, site 76 (In3), an O that was chosen at random, apart from its cell's others, though its defect then led to a lower form of the cell", "that_O_in_the_perfect_film": {"its_metals_(and_how_many_O_each_has)": "In at 2.10 Å (5 O), In at 2.11 Å (6 O), In at 2.18 Å (5 O)", "Bader_charge_e": -1.28, "electron's_potential_energy_over_the_mean_at_O_eV": 0.37, "atoms_within_3.5_Å_of_it_xyz": "O 0.00 0.00 0.00; In -1.97 0.67 -0.34; In 0.59 1.09 1.71; In 1.29 -0.15 -1.75; O -1.10 2.42 0.78; O 0.83 -2.26 -1.49; In -1.31 -1.83 1.88; O -2.62 -0.27 1.44; O 2.83 0.90 -0.62; O -2.31 -0.61 -1.94; O 2.32 -0.15 2.06; In -1.19 -2.31 -1.91; O -0.03 -0.58 3.26; O 0.25 1.02 -3.16; O 0.51 -2.82 1.86; O -1.78 -2.97 0.07"}, "cell's_gap_eV": {"r²SCAN": 1.26, "HSE06": 2.34, "DD-PBE0": 3.19, "HISS": 3.26, "HSE06, relaxed": 2.39}, "calculated_static_permittivity_in_the_correction": 13.1, "charges": [{"charge": "+1", "starting_structures": "27", "it_is": "a chloride ion", "its_anions": [{"atom": "Cl", "its_metals_(and_how_many_O_each_has)": "In at 2.46 Å (3 O), In at 2.73 Å (5 O)", "Bader_charge_e": -0.66}], "from_the_chosen_site_Å": 1.46, "film's_change": {"furthest_move": "O by 1.89 Å", "move_over_0.5_Å": "9 O, 2 Zn and 2 In", "bonds_broken": "5 In–O and 3 Zn–O", "bonds_made": "4 In–O and 3 Zn–O"}, "atoms_within_3.5_Å_xyz": "Cl 0.00 0.00 0.00; In 1.02 1.65 -1.51; In -1.92 -1.21 -1.52; O -0.32 -2.00 2.26; O -1.04 2.86 0.59; O -0.55 -2.74 -1.41; In 0.23 -3.09 0.62; Zn 2.96 0.58 1.04; O 2.67 -1.35 1.13; O -2.60 -1.80 0.48; In -2.00 -0.88 2.36; In -2.72 1.73 0.05; O 2.50 2.09 -0.12; O -2.74 0.65 -1.66; In -0.03 2.25 2.38; O 1.73 1.08 2.59", "its_own_atoms'_wavenumbers_cm⁻¹": [271, 181, 131], "formation_energy_eV": {"r²SCAN": 0.72, "HSE06": 0.82, "DD-PBE0": 1.13, "HISS": 0.87, "HSE06, relaxed": 0.87}, "of_which_the_images'_correction_in_r²SCAN_eV": 0.06, "to_add_for_a_free_energy_eV": {"against": "1 bar of Cl₂ and 0.2 bar of O₂"}}, {"charge": "−1", "starting_structures": "44, of which 31 shared their charge with a band, or had no bond to hold it", "it_is": "a chloride ion, with two electrons trapped near it", "its_anions": [{"atom": "Cl", "its_metals_(and_how_many_O_each_has)": "In at 2.66 Å (5 O), In at 2.75 Å (5 O), In at 2.78 Å (4 O), In at 2.81 Å (3 O), In at 2.97 Å (3 O)", "Bader_charge_e": -0.72}], "trapped_electrons": {"of_the_highest_filled_level": "In with 3 O has 20% (and gains 0.63 e), In with 3 O has 17% (and gains 0.46 e)", "closest_of_those_metals": "In–In at 2.70 Å, against 3.29 in the perfect film"}, "from_the_chosen_site_Å": 1.02, "film's_change": {"furthest_move": "O by 1.74 Å", "move_over_0.5_Å": "12 O, 3 In, 3 Zn and 1 Ga", "bonds_broken": "7 In–O and 4 Zn–O", "bonds_made": "4 In–O and 2 Zn–O"}, "atoms_within_3.5_Å_xyz": "Cl 0.00 0.00 0.00; In -1.57 -1.04 1.89; In 0.30 2.10 1.75; In -2.36 1.39 -0.51; In -0.62 -0.82 -2.62; O 0.35 -1.95 2.08; O -0.89 2.78 0.13; O 2.06 0.89 1.93; In 1.40 0.97 -2.43; O -1.82 -2.47 0.33; O -0.35 0.47 3.05; In 0.38 -3.13 0.17; O -2.93 0.43 1.24; O -2.31 0.33 -2.24; Zn 3.25 0.46 0.36; Ga 1.33 -0.47 3.03; O -0.22 -2.77 -1.99; O 2.78 1.81 -0.96; O 3.11 -1.48 0.52", "its_own_atoms'_wavenumbers_cm⁻¹": [250, 189, 176], "trapped_electrons'_Kohn–Sham_level_from_the_conduction_edge_eV": {"r²SCAN": -0.03, "HSE06": -0.59, "DD-PBE0": -1.37, "HISS": -1.1, "HSE06, relaxed": -0.71}, "formation_energy_eV": {"r²SCAN": 2.95, "HSE06": 2.69, "DD-PBE0": 2.3, "HISS": 2.23, "HSE06, relaxed": 2.63}, "of_which_the_images'_correction_in_r²SCAN_eV": 0.11, "to_add_for_a_free_energy_eV": {"against": "1 bar of Cl₂ and 0.2 bar of O₂"}}], "between_the_charges'_forms_in_r²SCAN_Å": {"+1 and −1": 0.8}, "levels_from_the_conduction_edge_eV": {"(+1/−1)": {"r²SCAN": 1.11, "HSE06": 0.94, "DD-PBE0": 0.59, "HISS": 0.68, "HSE06, relaxed": 0.88}}, "stablest_of_these_charges_at_the_conduction_edge,_before_any_hop": {"r²SCAN": "+1", "HSE06": "+1", "DD-PBE0": "+1", "HISS": "+1", "HSE06, relaxed": "+1"}, "those_methods_agree_on_it": true, "notes": ["Adding this defect and undoing it lowered the cell by 0.62 eV in r²SCAN, so the search began again from the lower cell, in which the chosen O may have moved, and all values are counted from that.", "At charge +1, a lower form was kept from the search before that. Its film's change may include the difference between the two cells.", "At charge −1, a lower form was kept from the search before that. Its film's change may include the difference between the two cells.", "At charge +1, the film doesn't go back once the defect is undone, but in r²SCAN stays 0.56 eV over where it began.", "At charge −1, in r²SCAN, the highest filled level lies over the conduction edge or within 0.3 eV of it, so in a larger cell the band may take its electrons.", "In r²SCAN, HSE06, DD-PBE0, HISS and relaxed HSE06 it's a shallow donor here, unless the ion can leave its site behind, and this form at −1 is at most metastable."], "note_on_the_runs": "A run of rough relaxations has up to four, with the time of all and the steps of the longest.", "run_times": ["rough r²SCAN relaxations of a search, in our DFT code, 88 runs (168 atoms): 71 to 2,150 s each on 4 vCPUs (AMD EPYC, Intel Xeon).", "relaxations with a learned potential, and not DFT, 2 runs (168 atoms): 7 s each on one shared H100.", "r²SCAN relaxation and single point, in our DFT code, 5 runs (168 atoms): 205 to 270 s each on 8 vCPUs (AMD EPYC, Intel Xeon).", "single points in HSE06, DD-PBE0, HISS, with the search for lower states, in our DFT code, 3 runs (168 atoms): 40 to 46 s each on one H100.", "HSE06 relaxation and single point, in our DFT code, 3 runs (168 atoms): 24 to 27 s each on one H100.", "r²SCAN force constants by finite differences, in our DFT code, 3 runs (168 atoms): 173 to 192 s each on 8 vCPUs (AMD EPYC).", "the molecule Cl₂ in each method, with its modes, in our DFT code (2 atoms): 168 s on 8 vCPUs (AMD EPYC).", "the molecule O₂ in each method, in our DFT code (2 atoms): 291 s on 8 vCPUs (AMD EPYC).", "rough r²SCAN relaxations of a search, in our DFT code (168 atoms): 65 s on 8 vCPUs (AMD EPYC).", "single points in r²SCAN, HSE06, DD-PBE0, HISS, with the search for lower states, in our DFT code (168 atoms): 134 s on one H100.", "single points in HSE06, with the search for lower states, in our DFT code (168 atoms): 41 s on one H100."]}